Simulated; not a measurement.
{"formula": "SrCa2BN3", "space_group": "P4/mmm", "property": "Seebeck coefficient against doping and temperature", "of": {"carriers": "holes"}, "method": {"name": "Boltzmann equation at a constant relaxation time, on HSE06's bands with spin–orbit coupling, as our own script fitted them to its levels and r²SCAN's", "program": "The DFT code and BoltzTraP2 26.3.1", "known_error": "In our tests on 16 doped crystals with gaps under 1 eV in r²SCAN, it missed 66 measured coefficients by 20 μV/K in the median, and nine in ten by under 70. Our checks add no k-points between the lines that a note describes, so a value can occasionally be off by several times what they show, above all where many bands cross near an edge, as in a supercell."}, "notes": ["Each mass is that of one parabolic band with as many holes and the same conductivity or Seebeck coefficient. Those are of the holes alone, and count the undoped crystal's own among them.", "While one sign of carrier conducts, the coefficient depends on how the relaxation time changes with energy, and not on its length. The second set of values has scattering in proportion to the density of states, which in doped crystals missed measurements by more, nearly always falling short, and sometimes had the wrong sign.", "The highest power factor is sought among the dopings of 10¹⁷ to 10²¹ per cm³ that give the coefficient the carriers' own sign, and leave the Fermi level within 0.5 eV of the gap.", "Doping only moves the Fermi level in the static crystal's bands, which is crude at 10²¹ per cm³. Phonon drag and polarons are left out, and whether the crystal can be so doped or so heated isn't calculated."], "caution": "Some of these results are doubtful; see the notes after them.", "values": {"net_doping_per_cm3": [1e+18, 1e+19, 1e+20, 1e+21], "seebeck_coefficient_microvolt_per_K": {"300 K": [543, 346, 167, 40], "600 K": [637, 440, 247, 77], "900 K": [444, 483, 290, 107]}, "seebeck_coefficient_with_scattering_by_density_of_states_microvolt_per_K": {"300 K": [499, 302, 121, 31], "600 K": [591, 397, 208, 59], "900 K": [-126, 426, 255, 81]}, "seebeck_coefficient_by_axis_microvolt_per_K": {"a": {"300 K": [543, 346, 167, 40], "600 K": [638, 440, 247, 77], "900 K": [525, 484, 290, 107]}, "c": {"300 K": [null, null, null, null], "600 K": [null, null, null, null], "900 K": [-695, null, null, null]}}, "conductivity_over_relaxation_time_1e18_per_ohm_m_s": {"300 K": [0.036, 0.36, 3.4, 31], "600 K": [0.033, 0.33, 3.2, 30], "900 K": [0.042, 0.31, 3.1, 28]}, "conductivity_over_relaxation_time_by_axis_1e18_per_ohm_m_s": {"a": {"300 K": [0.054, 0.54, 5.0, 46], "600 K": [0.049, 0.49, 4.8, 44], "900 K": [0.058, 0.47, 4.6, 43]}, "c": {"300 K": [null, null, null, null], "600 K": [null, null, null, null], "900 K": [0.0083, null, null, null]}}, "undoped_seebeck_coefficient_microvolt_per_K": {"600 K": -229, "900 K": -148}, "undoped_seebeck_coefficient_with_scattering_by_density_of_states_microvolt_per_K": {"600 K": -692, "900 K": -470}, "undoped_seebeck_coefficient_by_axis_microvolt_per_K": {"a": {"600 K": -4, "900 K": 15}, "c": {"600 K": -848, "900 K": -605}}, "undoped_conductivity_over_relaxation_time_1e18_per_ohm_m_s": {"600 K": 0.0011, "900 K": 0.033}, "undoped_conductivity_over_relaxation_time_by_axis_1e18_per_ohm_m_s": {"a": {"600 K": 0.0012, "900 K": 0.036}, "c": {"600 K": 0.00089, "900 K": 0.026}}, "undoped_carriers_of_each_sign_per_cm3": {"600 K": 1.1e+16, "900 K": 3.5e+17}, "fermi_level_below_the_valence_band_top_eV": {"300 K": [-0.1, -0.04, 0.03, 0.22], "600 K": [-0.26, -0.14, -0.01, 0.21], "900 K": [-0.43, -0.26, -0.07, 0.2]}, "conductivity_mass_in_electron_masses": {"300 K": [0.78, 0.79, 0.84, 0.92], "600 K": [0.86, 0.86, 0.88, 0.95], "900 K": [0.9, 0.91, 0.91, 0.99]}, "seebeck_mass_in_electron_masses": {"300 K": [1.5, 1.5, 1.5, 1.4], "600 K": [1.5, 1.5, 1.5, 1.3], "900 K": [1.5, 1.5, 1.5, 1.3]}, "highest_power_factor_over_relaxation_time_1e10_W_per_m_K2_s": {"300 K": 10, "600 K": 25, "900 K": 38}, "doping_at_that_power_factor_per_cm3": {"300 K": 3e+20, "600 K": 3e+20, "900 K": 5e+20}, "seebeck_coefficient_at_that_power_factor_microvolt_per_K": {"300 K": 113, "600 K": 152, "900 K": 165}, "gap_of_these_bands_eV": 0.87}, "structure": {"cell": {"a": 3.679, "c": 8.175}, "sites": [["Sr", "1a", 0, 0, 0], ["Ca", "2h", 0.5, 0.5, 0.2771], ["B", "1b", 0, 0, 0.5], ["N", "1c", 0.5, 0.5, 0], ["N", "2g", 0, 0, 0.3351]], "relaxed_in": "r²SCAN", "starting_structure": "a calculated one, made by putting other elements into a structure from the Materials Project or the Crystallography Open Database and relaxing it with the learned potential PET-OMat"}, "ground_state": {"method": "r²SCAN", "program": "dft", "energy_above_hull_meV_per_atom": 44, "magnetic_order": "none"}, "notes_on_the_results": {"notes": ["The bands are r²SCAN's, corrected by a fit to HSE06's own levels at 63 k-points. Near the edges the fit misses a point that is left out of it by about 1 meV, on average.", "The bands have a gap of 0.87 eV, against a gap of 0.46 eV in r²SCAN with spin–orbit coupling.", "Within 0.3 eV of their top, the valence bands have maxima at Z (one valley) and at Z (one valley, 0.07 eV lower). Valleys with a barrier of under 15 meV between them count as one. Where two bands cross, the interpolation can make the crossing look like a valley.", "The sums count the calculated bands' states within 1.2 eV of the band edges, with BoltzTraP2's limit on the Fermi function's argument (fd._FD_XMAX) set to 60. For the second set, our script finds the mean squared velocity at each energy in bins of 0.005 meV, on up to eight randomly shifted k-meshes.", "BoltzTraP2 interpolated the bands from 209 k-points that symmetry leaves distinct, and misses further points near the edges by about 1 meV. The crystal's lattice planes lie up to 8.2 Å apart, so each k-point near a band edge was put on a line of 12 across the zone, at right angles to those planes. As a check, the sums were repeated with lines of half as many, and with a Fourier series that is smoother from one line to the next, each time with other random shifts. That changes the given tables of Seebeck coefficients and conductivities by 1% or less, with a coefficient's size taken as at least 86 μV/K and at most 500. The values along an axis are null wherever it conducts under 2% as well as the best, since the fit's errors of a few meV can exceed the bands' own dispersion along it.", "The undoped crystal's own electrons and holes change the coefficient by 10 μV/K or more up to 10¹⁸ per cm³ at 900 K, and the second set's often at heavier doping and lower temperature too. Those values hang on the gap, and on giving electrons and holes the same relaxation time.", "The undoped values hang on the gap, and the coefficient above all on the assumption that electrons and holes have the same relaxation time. At 600 K they hold only for a perfect crystal, since a real one's defects can outnumber so few carriers. At 300 K so few carriers cross the gap that they aren't given.", "The values without an axis are for grains of all orientations side by side. It can conduct under 5% as well along c as it does at best, so the coefficient there is of little use, and a few carriers of the other sign can set it.", "The remaining notes are on the crystal's structure and ground state.", "In r²SCAN, a gap as narrow as this crystal's is often half the real one, or less."]}, "run_times": {"this_property": ["r²SCAN+SOC single point with band energies, 3 runs (7 atoms, 192 k-points): from 11 s (bands at 56 k-points) to 19 s (bands at 50 k-points) on 16 vCPUs (Intel Xeon), summing to 44 s.", "r²SCAN+SOC single point with band energies (7 atoms, 192 k-points, bands at 15 k-points): 10 s on 4 vCPUs (Intel Xeon).", "Gaussian-process model of a hybrid's correction to the bands, 3 runs: 1 to 2 s each on 4 vCPUs (AMD EPYC), summing to 4 s.", "HSE06+SOC single point with band energies, 2 runs (7 atoms, 64 k-points, light settings): 22 s (bands at 28 k-points) and 23 s (bands at 20 k-points) on 16 vCPUs (AMD EPYC).", "r²SCAN+SOC single point with band energies (7 atoms, 192 k-points, bands at 85 k-points): 48 s on 16 vCPUs (Intel Xeon).", "BoltzTraP2, band interpolation and Boltzmann transport, 3 runs (7 atoms, 5 bands): from 11 s (152 irreducible k-points) to 14 s (209 irreducible k-points) on 4 vCPUs (AMD EPYC), summing to 37 s.", "BoltzTraP2, band interpolation and search for valleys (7 atoms, 5 bands, 130 irreducible k-points): 3 s on 4 vCPUs (AMD EPYC).", "Together these used 40 vCPU-minutes."]}}